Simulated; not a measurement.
{"property": "hyperfine couplings of a paramagnetic defect, as ESR and ENDOR would see them", "host": "3C-SiC", "formula": "SiC", "defect": "B on a site of C next to an interstitial H", "symbol": "B_C–H_i", "charge": 1, "spin_S": "1/2", "method": "Every coupling is calculated by DFT, and not measured, in the plane-wave PAW program VASP 6.6.1 (a patched build), with the tensors as in Szász, Hornos, Marsman and Gali (Phys. Rev. B 88, 075202). Each is under its method's name: the screened hybrid HSE06; DD-PBE0, an unscreened hybrid with a share of 1/ε∞ = 0.153 of exact exchange (with ε∞ from r²SCAN in our DFT code); the meta-GGA r²SCAN; or the GGA PBEsol. With less exact exchange a trapped carrier tends to spread further. The cell has 216 sites, on r²SCAN's lattice from our DFT code, with the Γ point alone, a cutoff of 400 eV and the PAW files B, C, H and Si_GW. The starting structure and the spin came from an earlier search over sites, shapes and spins, in r²SCAN and HSE06 in our DFT code. HSE06 relaxed it at that spin, aiming at forces under 0.05 eV/Å. Each method was then made self-consistent at that one structure and spin, from HSE06's orbitals. The contact term includes VASP's perturbative term for the core's polarisation at B and C, which VASP finds with a GGA's potential in every method. It leaves out the frozen core's polarisation at Si. The calculation is scalar-relativistic, with no spin–orbit coupling, and so has no g shift and no orbital term. It has no vibrations either. Nuclear spins, moments and abundances are from EasySpin's table, after Stone (IAEA INDC(NDS)-0658 and 0650).", "lab_check": "For nuclei other than transition-metal guests' own, the method passed its check against 73 measured couplings of 45 centres: HSE06's median error in a coupling's size was 7%, with 65 within 30%. DD-PBE0's was 7%, r²SCAN's 10% and PBEsol's 19%. HSE06's median error in 16 measured quadrupole couplings' sizes was 8%, and 58 of 71 centres had the point group of their source's model. Signs weren't checked, and many of the measured values were read from abstracts or from others' tables. Another 8 measured centres have no finished calculation.", "known_error": "In tests in HSE06 on a few centres, the largest coupling of the atom with the most spin changed by up to 7% in a cell twice as large (5 centres, in SiC, AlN, Si₃N₄ and HfO₂), by up to 3% with a higher cutoff and finer grids (9 centres), and by under 1% when relaxed further (10). In the first two of those tests, weaker couplings changed by up to 11% and 6%. All of those were at the Γ point. For five more centres in smaller cells of InGaZnO₄, In₂O₃ and ZnO, three of them at a mean-value point, the higher cutoff and finer grids changed none by over 4%. In narrower gaps the spin reaches further, and the errors are larger: for Se⁺ in Si, in PBEsol, 512 sites on a mesh changed the nearest Si's coupling by about 20%, and a weaker one by over a factor of two. Each PAW file was tested on a few small radicals or free ions, against all-electron X2C in PySCF in the same functional, with the coupling's operator by our own code. Each isotope below has VASP's error in a for the worst test with s-like spin, and for the worst with pure p or d spin, whose a comes from polarisation alone, where there was such a test. Those errors are percentages of the all-electron HSE06 value, and a positive one lies on the side away from zero. With p or d spin, much of r²SCAN's and PBEsol's difference from HSE06 in a is this error in the core's treatment, so b and the atoms' spins compare the functionals more fairly. The field gradients weren't tested in that way. Quadrupole couplings of B, Zn, Ga, Ge and In may be somewhat off. Searching 61 defects again, with three times the random moves, found a lower state at 7 of their 183 stable charges (4%).", "definitions": "Couplings are for H = S·A·I, with the state's whole spin S, and include the sign of the isotope's magnetic moment. The isotropic part a is the contact term. The axial part b is half of the dipolar principal value of largest size, so an axial tensor has a + 2b along its axis and a − b across it. At g = 2, 28.0 MHz splits a line by 1 mT. Vzz is the electric field gradient's principal value of largest size, and η is |Vxx − Vyy|/|Vzz|. In the methods other than HSE06, b and Vzz are from the principal values whose axes lie nearest to HSE06's. An atom's spin is the net spin, in electrons, of all the space that is nearer to it than to any other atom, so a vacancy's is shared among its neighbours. The parts by angular momentum are those within its PAW sphere, which misses much of a diffuse orbital and can take in some of a neighbour's. Places are in Å from the defect's middle. They and the axes are in the Cartesian frame of the primitive cell below. A small v is a vacancy.", "notes": ["In HSE06 14% of the net spin lies on the half of the cell's atoms that are furthest from the defect and from its main spins, so its couplings probably depend on the cell's size.", "No mesh was run in this host to show the one k-point's error. In most centres in 4H-SiC a mesh moves some shell's coupling by over a tenth in PBEsol, so some here are probably as rough."], "structure_in_HSE06": {"in_words": "One H lies between the sites, with 1 B at 1.18 Å and 2 Si at 1.72 Å. One B lies on a 4-fold site of C, with 1 H at 1.18 Å and 4 Si at 2.01 to 2.03 Å. Those two atoms are 1.18 Å apart.", "atoms_as_element_x_y_z_spin": ["H 0.59 0.00 0.00 0.01", "B -0.59 0.00 0.00 0.24", "Si 0.50 -1.22 1.21 0.00", "Si 0.50 1.21 -1.22 0.00", "Si -1.77 -1.15 -1.15 0.05", "Si -1.78 1.14 1.14 0.05", "C 1.56 -0.01 2.21 0.02", "C 1.56 2.21 -0.02 0.02", "C 1.56 -2.21 0.01 0.02", "C 1.56 0.01 -2.21 0.02", "Si 2.64 1.09 1.09 0.00", "Si 2.64 -1.09 -1.09 0.00"]}, "spin_on_all_atoms_by_element": {"HSE06": {"B": 0.24, "C": 0.6, "H": 0.01, "Si": 0.15}, "DD-PBE0": {"B": 0.21, "C": 0.64, "H": 0.01, "Si": 0.14}, "r²SCAN": {"B": 0.18, "C": 0.69, "H": 0.01, "Si": 0.11}, "PBEsol": {"B": 0.14, "C": 0.7, "H": 0.01, "Si": 0.15}}, "isotopes": {"¹¹B": {"I": "3/2", "γ/2π_MHz/T": 13.663, "Q_barn": 0.04059, "natural_abundance_percent": 80.1, "tests_on_radicals": {"with s-like spin": {"all_electron_a_in_HSE06_MHz": 375, "VASP's_error_percent": {"HSE06": 1, "r²SCAN": 2, "PBEsol": 4}}, "with pure p spin": {"all_electron_a_in_HSE06_MHz": -22.0, "VASP's_error_percent": {"HSE06": 99, "r²SCAN": -81, "PBEsol": 5}}, "VASP's_error_in_b_in_HSE06_percent": 2}}, "¹H": {"I": "1/2", "γ/2π_MHz/T": 42.577, "natural_abundance_percent": 99.9885, "tests_on_radicals": {"with s-like spin": {"all_electron_a_in_HSE06_MHz": 1440, "VASP's_error_percent": {"HSE06": 0, "r²SCAN": 1, "PBEsol": 0}}}}, "¹³C": {"I": "1/2", "γ/2π_MHz/T": 10.708, "natural_abundance_percent": 1.07, "tests_on_radicals": {"with s-like spin": {"all_electron_a_in_HSE06_MHz": 288, "VASP's_error_percent": {"HSE06": 1, "r²SCAN": 9, "PBEsol": 5}}, "with pure p spin": {"all_electron_a_in_HSE06_MHz": 83.2, "VASP's_error_percent": {"HSE06": 5, "r²SCAN": 40, "PBEsol": 19}}, "VASP's_error_in_b_in_HSE06_percent": 3}}, "²⁹Si": {"I": "1/2", "γ/2π_MHz/T": -8.465, "natural_abundance_percent": 4.6832, "tests_on_radicals": {"with s-like spin": {"all_electron_a_in_HSE06_MHz": -416, "VASP's_error_percent": {"HSE06": 1, "r²SCAN": -5, "PBEsol": 2}}, "with pure p spin": {"all_electron_a_in_HSE06_MHz": -145, "VASP's_error_percent": {"HSE06": 3, "r²SCAN": -15, "PBEsol": 8}}, "VASP's_error_in_b_in_HSE06_percent": -1}}}, "about_the_shells": "No symmetry was imposed on the runs. The approximate point group has those of the crystal's operations that keep the nearby atoms within 0.07 Å (0.2 Å in a flexible network, if its bonds match), and the main spins and their couplings within 15%, in HSE06 or on a mesh if one was run. Spins and tensors are averaged over it, since the supercell and its k-point often have less symmetry than the defect. Where they split like nuclei by more than that, the group found is too low. A shell is the nuclei of one element that lie about as far from the defect's middle and whose principal values match within about 5% of the largest, by symmetry or by chance. Its values are their mean, and its place, neighbours and axis are those of one of them. Only the defect's own atoms, those with the most spin and the most strongly coupled are given, and none that lies nearly as close to the defect's image in the next cell. The values are for one frozen structure, whose spin can be gathered on fewer atoms than ESR finds. A real centre that hops or tunnels between like distortions shows their average, and one on another of the host's sites may differ.", "approximate_point_group": "C2v", "shells": [{"nucleus": "¹¹B", "count": 1, "role": "the defect's own and the one with the most spin in HSE06", "place_Å": "-0.59 0.00 0.00", "neighbours": "1 H at 1.18 Å and 4 Si at 2.01 to 2.03 Å", "spin_on_each_atom": {"HSE06": 0.239, "DD-PBE0": 0.207, "r²SCAN": 0.185, "PBEsol": 0.144}, "spin_in_its_sphere_in_HSE06": {"s": 0.007, "p": 0.15}, "isotropic_a_MHz": {"DD-PBE0": 5.08, "r²SCAN": 21.1}, "core's_part_of_a_in_HSE06_MHz": -25.2, "axial_b_MHz": {"HSE06": 18.9, "DD-PBE0": 16.3, "r²SCAN": 14.8, "PBEsol": 11.0}, "principal_values_in_HSE06_MHz": [43.5, -13.2, -13.1], "axis_of_b_in_HSE06": "0.00 0.71 0.71", "quadrupole_coupling_eQVzz/h_MHz": {"HSE06": -0.99, "DD-PBE0": -0.87, "r²SCAN": -0.78, "PBEsol": -0.59}, "η_in_HSE06": 0.6}, {"nucleus": "¹H", "count": 1, "role": "the defect's own", "place_Å": "0.59 0.00 0.00", "from_the_nearest_atom_with_the_most_spin_Å": 1.18, "neighbours": "1 B at 1.18 Å and 2 Si at 1.72 Å", "spin_on_each_atom": {"HSE06": 0.011, "DD-PBE0": 0.01, "r²SCAN": 0.009, "PBEsol": 0.007}, "spin_in_its_sphere_in_HSE06": {"s": -0.003, "p": 0.001}, "isotropic_a_MHz": {"DD-PBE0": -8.89, "r²SCAN": -10.3}, "axial_b_MHz": {"HSE06": -4.75, "DD-PBE0": -4.08, "r²SCAN": -3.85, "PBEsol": -2.79}, "principal_values_in_HSE06_MHz": [-20.0, -10.3, -1.21]}, {"nucleus": "¹³C", "count": 2, "place_Å": "-0.62 2.19 2.19", "from_the_nearest_atom_with_the_most_spin_Å": 3.1, "neighbours": "4 Si at 1.88 to 1.90 Å", "spin_on_each_atom": {"HSE06": 0.075, "DD-PBE0": 0.069, "r²SCAN": 0.064, "PBEsol": 0.053}, "spin_in_its_sphere_in_HSE06": {"s": 0.003, "p": 0.046}, "isotropic_a_MHz": {"DD-PBE0": 7.35, "r²SCAN": 12.2}, "core's_part_of_a_in_HSE06_MHz": -9.4, "axial_b_MHz": {"HSE06": 8.32, "DD-PBE0": 7.62, "r²SCAN": 7.14, "PBEsol": 5.75}, "principal_values_in_HSE06_MHz": [26.0, 1.11, 1.02], "axis_of_b_in_HSE06": "0.05 0.71 0.71"}, {"nucleus": "²⁹Si", "count": 2, "place_Å": "-1.78 1.14 1.14", "from_the_nearest_atom_with_the_most_spin_Å": 2.01, "neighbours": "3 C at 1.87 to 1.88 Å and 1 B at 2.01 Å", "spin_on_each_atom": {"HSE06": 0.051, "DD-PBE0": 0.044, "r²SCAN": 0.035, "PBEsol": 0.033}, "spin_in_its_sphere_in_HSE06": {"p": 0.029, "d": 0.011}, "isotropic_a_MHz": {"DD-PBE0": 6.83, "r²SCAN": 5.35}, "axial_b_MHz": {"HSE06": -11.6, "DD-PBE0": -9.84, "r²SCAN": -8.02, "PBEsol": -6.61}, "principal_values_in_HSE06_MHz": [21.6, 20.4, -13.7], "axis_of_b_in_HSE06": "-0.49 0.62 0.62"}, {"nucleus": "²⁹Si", "count": 2, "place_Å": "0.50 -1.22 1.21", "from_the_nearest_atom_with_the_most_spin_Å": 2.03, "neighbours": "1 H at 1.72 Å, 3 C at 1.84 to 1.89 Å and 1 B at 2.03 Å", "spin_on_each_atom": {"HSE06": 0.001, "DD-PBE0": 0.002, "r²SCAN": 0.001, "PBEsol": 0.004}, "spin_in_its_sphere_in_HSE06": {"s": -0.002, "p": -0.003, "d": 0.004}, "isotropic_a_MHz": {"DD-PBE0": 11.4, "r²SCAN": 11.1}, "axial_b_MHz": {"HSE06": -0.38, "DD-PBE0": -0.43, "r²SCAN": -0.42, "PBEsol": -0.49}, "principal_values_in_HSE06_MHz": [14.4, 13.7, 12.9]}, {"nucleus": "¹³C", "count": 4, "place_Å": "-2.82 2.19 0.00", "from_the_nearest_atom_with_the_most_spin_Å": 3.12, "neighbours": "4 Si at 1.87 to 1.89 Å", "spin_on_each_atom": {"HSE06": 0.025, "DD-PBE0": 0.024, "r²SCAN": 0.023, "PBEsol": 0.021}, "spin_in_its_sphere_in_HSE06": {"s": 0.001, "p": 0.015}, "isotropic_a_MHz": {"DD-PBE0": 1.67, "r²SCAN": 3.61}, "core's_part_of_a_in_HSE06_MHz": -3.22, "axial_b_MHz": {"HSE06": 2.95, "DD-PBE0": 2.86, "r²SCAN": 2.75, "PBEsol": 2.42}, "principal_values_in_HSE06_MHz": [7.91, -1.09, -0.78], "axis_of_b_in_HSE06": "-0.50 0.71 0.49"}, {"nucleus": "¹³C", "count": 2, "place_Å": "-0.63 -4.36 -4.36", "from_the_nearest_atom_with_the_most_spin_Å": 6.16, "neighbours": "4 Si at 1.88 to 1.89 Å", "spin_on_each_atom": {"HSE06": 0.022, "DD-PBE0": 0.022, "r²SCAN": 0.022, "PBEsol": 0.021}, "spin_in_its_sphere_in_HSE06": {"s": 0.001, "p": 0.014}, "isotropic_a_MHz": {"DD-PBE0": 2.2, "r²SCAN": 4.12}, "core's_part_of_a_in_HSE06_MHz": -2.83, "axial_b_MHz": {"HSE06": 2.52, "DD-PBE0": 2.5, "r²SCAN": 2.55, "PBEsol": 2.26}, "principal_values_in_HSE06_MHz": [7.71, 0.15, 0.14], "axis_of_b_in_HSE06": "-0.07 0.71 0.71"}, {"nucleus": "²⁹Si", "count": 2, "place_Å": "-1.73 3.28 3.28", "from_the_nearest_atom_with_the_most_spin_Å": 4.78, "neighbours": "4 C at 1.88 to 1.90 Å", "spin_on_each_atom": {"HSE06": 0.009, "DD-PBE0": 0.009, "r²SCAN": 0.007, "PBEsol": 0.008}, "spin_in_its_sphere_in_HSE06": {"p": 0.005, "d": 0.004}, "isotropic_a_MHz": {"DD-PBE0": 4.19, "r²SCAN": 3.5}, "axial_b_MHz": {"HSE06": -2.44, "DD-PBE0": -2.22, "r²SCAN": -1.94, "PBEsol": -1.65}, "principal_values_in_HSE06_MHz": [7.4, 7.01, -0.13], "axis_of_b_in_HSE06": "-0.48 0.62 0.62"}], "agreement_between_methods": {"about": "Each is against HSE06. The overlap is 1 − Σ|s − s′|/Σ(|s| + |s′|) over all atoms, and is 1 where their spins are the same. The counts and the mean are over the shells above that have a principal value of 5 MHz or more in HSE06, and the mean is of the changes' sizes, in the principal value whose axis lies nearest to that of HSE06's largest.", "DD-PBE0": {"overlap_of_the_atoms'_spins": 0.94, "shells_with_the_same_sign_of_a": "8 of 8", "same_strongest_shell": true, "mean_change_in_the_largest_principal_value_percent": 13}, "r²SCAN": {"overlap_of_the_atoms'_spins": 0.88, "shells_with_the_same_sign_of_a": "8 of 8", "same_strongest_shell": true, "mean_change_in_the_largest_principal_value_percent": 18}, "PBEsol": {"overlap_of_the_atoms'_spins": 0.79, "shells_with_the_same_sign_of_a": "7 of 8", "same_strongest_shell": true, "mean_change_in_the_largest_principal_value_percent": 43}}, "host_crystal": {"space_group": "F-43m", "primitive_cell_Å": ["2.1783 -2.1783 0.0000", "-2.1783 0.0000 -2.1783", "2.1783 2.1783 0.0000"], "supercell_matrix": [[-3, 0, 3], [-3, 0, -3], [-3, -6, -3]], "nearest_image_Å": 13.1}, "run_times": ["a rough start in PBEsol or PBEsol+U, an HSE06 relaxation, and the couplings in HSE06 and then in the three other methods, in VASP (217 atoms): 5,630 s on 16 vCPUs (AMD EPYC)."]}